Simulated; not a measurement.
{"formula": "Rb2AgAlSb2", "space_group": "Ibam", "property": "effective masses", "method": {"name": "r²SCAN+rVV10 without spin–orbit coupling or phonons, as the bare bands' conductivity masses, averaged over each edge's carriers at 300 K", "program": "The DFT code and BoltzTraP2 26.3.1", "known_error": "In our tests against HSE06 with spin–orbit coupling, r²SCAN's mean masses were 8% off for the electrons of 12 semiconductors and 13% off for the holes of nine, which were mostly too light."}, "notes": ["A carrier's mass is the harmonic mean over directions.", "The distance to the next band is the least at one k-point, among the states within 0.1 eV of the edge.", "Spin–orbit coupling on its heavy atoms can change the masses markedly.", "Coordinates of k are in the reciprocal axes of the conventional cell."], "caution": "The crystal's structure or ground state is in some doubt; see the notes after the results.", "structure": {"cell": {"a": 6.734, "b": 16.669, "c": 6.697}, "sites": [["Rb", "8j", 0.2245, 0.172, 0], ["Ag", "4a", 0, 0, 0.25], ["Al", "4b", 0.5, 0, 0.25], ["Sb", "8j", 0.2225, 0.4061, 0]], "relaxed_in": "r²SCAN+rVV10", "starting_structure": "a calculated one from the Alexandria database"}, "values": {"electron_mass_mₑ": 0.25, "electron_masses_by_direction_mₑ": {"along c": 0.15, "along a": 0.21, "along b": 5.5}, "electron_density_of_states_mass_mₑ": 0.49, "effective_density_of_conduction_states_at_300_K_per_cm3": 8.5e+18, "conduction_bottom_at": "Γ", "distance_to_the_next_conduction_band_eV": 0.8, "hole_mass_mₑ": 0.48, "hole_masses_by_direction_mₑ": {"along c": 0.27, "along a": 0.4, "along b": 12}, "hole_density_of_states_mass_mₑ": 0.86, "effective_density_of_valence_states_at_300_K_per_cm3": 2e+19, "valence_top_at": "zone-boundary point k = (0, 1, 0)", "distance_to_the_next_valence_band_eV": 0.1}, "ground_state": {"method": "r²SCAN+rVV10", "program": "dft", "energy_above_hull_meV_per_atom": 5, "magnetic_order": "none"}, "notes_on_the_results": {"notes": ["The remaining notes are on the crystal's structure and ground state.", "In r²SCAN+rVV10, a gap as narrow as this crystal's is often half the real one, or less."]}, "run_times": {"this_property": ["r²SCAN+rVV10 single point with band energies, 6 runs (12 atoms, 64 k-points): from 8 s (bands at 32 k-points) to 22 s (bands at 253 k-points) on 16 vCPUs, summing to 1.7 min.", "BoltzTraP2, band interpolation and Boltzmann transport (12 atoms, 4 bands, 657 irreducible k-points): 11 s on 4 vCPUs (Intel Xeon).", "Together these used 27 vCPU-minutes."]}}